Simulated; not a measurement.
{"formula": "YAg3Se3", "space_group": "P-31m", "property": "refractive index and optical absorption", "method": {"name": "r²SCAN by independent particles, moved to HSE06's gap, without excitons, local fields, phonons or spin–orbit coupling", "program": "dft", "known_error": "In our tests on 54 crystals with direct gaps over 1.2 eV, it missed the refractive index measured below the gap by 3% on average, while Abbe numbers were about a quarter too high, and absorption near the edge was often only half the measured."}, "notes": ["The onsets share the error of HSE06's gap. In our tests on 80 compounds of Cu or Ag, HSE06 missed the measured gap by 0.35 eV on average, and was usually too narrow.", "The remaining notes are on the crystal's structure and ground state.", "r²SCAN puts Cu's and Ag's filled d levels too high, so such a compound's gap is typically 0.6 to 1.1 eV too narrow, and can close."], "caution": "Some of these results are doubtful; see the notes after them.", "values": {"refractive_index_at_long_wavelengths": 2.81, "electronic_permittivity": 7.89, "refractive_index_at_589_nm": 3.16, "refractive_index_at_589_nm_by_polarisation": {"across c": 3.05, "along c": 3.38}, "birefringence_at_long_wavelengths": 0.148, "birefringence_at_589_nm": 0.325, "abbe_number": null, "onset_of_direct_absorption_at_1_per_μm_eV": 1.63, "onset_above_band_gap_eV": 0.09, "onset_of_direct_absorption_at_10_per_μm_eV": 2.65, "direct_absorption_at_589_nm_per_μm": 6.4, "efficiency_of_an_ideal_solar_cell_0.5_μm_thick_by_direct_absorption_percent": 28.0}, "structure": {"cell": {"a": 7.414, "c": 6.968}, "sites": [["Ag", "6k", 0.337, 0, 0.3844], ["Y", "2c", "1/3", "2/3", 0], ["Se", "6k", 0.3361, 0, 0.7824]], "relaxed_in": "r²SCAN", "starting_structure": "a calculated one, made by putting other elements into a structure from the Materials Project or the Crystallography Open Database and relaxing it with the learned potential PET-OMat"}, "ground_state": {"method": "r²SCAN", "program": "dft", "energy_above_hull_meV_per_atom": 29, "magnetic_order": "none"}, "notes_on_the_results": {"notes": ["Every transition is moved up by 0.47 eV, which makes the least direct gap 1.54 eV, as in HSE06. That is also its band gap.", "The transition across r²SCAN's least direct gap, at Γ, is allowed: its Kane energy 2|p|²/m is 2.95 eV, as a mean over polarisations (4.4 across c and 0.00 along c). That is summed over the 2 transitions within about 0.03 eV of the lowest.", "Some polarisation reaches 1 per μm at 1.58 eV, and at 1.78 eV all of them do, a spread of 0.20 eV. By axis, it is first reached at 1.58 eV across c and 1.78 eV along c.", "Up to 9 eV, the mean ε₂, smoothed by 0.1 eV, has a peak of 11 at 3.6 eV.", "Light of 589 nm lies above the direct gap, so the index there is the real part of a complex one, which we haven't tested and which can change fast with the wavelength. The mean index rises by 0.0010 from 656 to 486 nm, for an Abbe number of 2272.1, which doesn't count, since the crystal absorbs at or near those wavelengths.", "Sunlight (AM1.5G) offers 27.7 mA/cm² above the band gap of 1.54 eV, of which a film 500 nm thick on a mirror, with no reflection at its front, absorbs 24.6. With only the radiative loss of a perfect absorber with that gap, a film's efficiency would be 28.0%.", "Spin–orbit coupling, which is left out, narrows the least direct gap by 0.13 eV, and may move the onsets by as much."]}, "run_times": {"this_property": ["HSE06 single point with band energies (14 atoms, 4×4×4 k-mesh, bands at 1 k-point): 36 s on 16 vCPUs (AMD EPYC).", "r²SCAN single point with independent-particle optics (14 atoms, 4×4×4 k-mesh, 188 bands, k·p interpolation between the k-points): 75 s on 4 vCPUs (AMD EPYC).", "r²SCAN single point with independent-particle optics (14 atoms, 4×4×4 k-mesh, 1 k-point for the optics, 31 empty bands): 19 s on 4 vCPUs (AMD EPYC).", "Together these used 16 vCPU-minutes."]}}